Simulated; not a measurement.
{"formula": "V12PdSi3", "space_group": "Pmmm", "property": "magnetic moments under pressure", "method": {"name": "r²SCAN, from cells of slightly less and more volume with the shape and atoms relaxed, at 0 K", "program": "dft", "known_error": "In our tests of r²SCAN on three strongly magnetic metals, the net moment's fall with pressure was within 12% of the measured one in two of them, but three times too small in YFe₂, and in 29 crystals whose d ln m/d ln V was 1 or more, another meta-GGA found no magnetic order in half, and typically differed by a factor of two in the rest."}, "caution": "The crystal's structure or ground state is in some doubt; see the notes after the results.", "values": {"log_moment_slope_with_log_volume": null, "hydrostatic_bulk_modulus_GPa": 197}, "structure": {"cell": {"a": 4.702, "b": 4.707, "c": 9.398}, "sites": [["V", "2m", 0, 0.2467, 0], ["V", "2n", 0, 0.25, 0.5], ["V", "2s", 0.5, 0, 0.1213], ["V", "2s", 0.5, 0, 0.3695], ["V", "4x", 0.2461, 0.5, 0.2553], ["Pd", "1f", 0.5, 0.5, 0], ["Si", "1h", 0.5, 0.5, 0.5], ["Si", "2q", 0, 0, 0.2521]], "relaxed_in": "r²SCAN", "starting_structure": "a calculated one from the Alexandria database"}, "ground_state": {"method": "r²SCAN", "program": "dft", "energy_above_hull_meV_per_atom": 9, "magnetic_order": "antiferromagnetic", "kind_of_order_is_decided_in_this_method": false}, "notes_on_the_results": {"notes": ["With 2% less and more volume (steps of 0.02 in ln V), and the shape and atoms relaxed, in the same magnetic order, the pressure changes by +4.12 and −3.75 GPa, which is a bulk modulus of 197 GPa. Each 1% of volume changes a by 0.34%, b by 0.32% and c by 0.33%.", "The moments are lost when squeezed, so no slope is given. From the squeezed cell to the stretched one, the integral of the spin density's size is 0.000, 0.117 and 0.176 μB per atom.", "The remaining notes are on the crystal's structure and ground state.", "The magnetic order is undecided, since the lowest states are too close to rank with confidence. DFT often gives a metal weak moments that the real one lacks, so this one's may not be real."]}, "run_times": {"this_property": ["r²SCAN relaxation in a fixed cell, 7 runs (16 atoms, 448 k-points, spin-polarised): from 2.4 min (3 steps) to 6.0 min (6 steps) on 16 vCPUs (Intel Xeon), summing to 31 min."]}}